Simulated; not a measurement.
{"formula": "SrBi2TiO6", "space_group": "R3", "property": "refractive index and optical absorption", "method": {"name": "r²SCAN with spin–orbit coupling, by independent particles, with the shift that would give HSE06's gap without the coupling, and without excitons, local fields or phonons", "program": "dft", "known_error": "In our tests it missed 15 measured gaps of compounds of Tl, Pb or Bi by 0.4 eV on average, mostly too low, and eight refractive indices were 4% too high."}, "notes": ["Each transition is smeared by 0.1 eV, which limits how well an onset is placed.", "The onsets share the error of HSE06's gap. In our tests on 25 oxides of early transition metals to which it gave 2 to 4 eV, HSE06 missed the measured gap, mostly an edge of absorption, by 0.4 eV on average, and was usually too wide.", "The remaining notes are on the crystal's structure and ground state.", "With spin–orbit coupling a gap in r²SCAN is usually too narrow, so it needn't be nearer the real one than the gap without."], "values": {"refractive_index_at_long_wavelengths": 2.37, "electronic_permittivity": 5.6, "refractive_index_at_589_nm": 2.5, "refractive_index_at_589_nm_by_polarisation": {"across c": 2.56, "along c": 2.38}, "birefringence_at_long_wavelengths": 0.142, "birefringence_at_589_nm": 0.185, "abbe_number": 12, "onset_of_direct_absorption_at_1_per_μm_eV": 3.4, "onset_above_band_gap_eV": 0.04, "onset_of_direct_absorption_at_10_per_μm_eV": 3.45, "direct_absorption_at_589_nm_per_μm": 0, "efficiency_of_an_ideal_solar_cell_0.5_μm_thick_by_direct_absorption_percent": 1.7}, "structure": {"cell": {"a": 5.907, "c": 14.801}, "sites": [["Sr", "3a", 0, 0, 0], ["Bi", "3a", 0, 0, 0.2251], ["Bi", "3a", 0, 0, 0.7203], ["Ti", "3a", 0, 0, 0.5098], ["O", "9b", 0.0791, 0.6718, 0.2797], ["O", "9b", 0.0882, 0.3498, 0.1209]], "relaxed_in": "r²SCAN", "starting_structure": "a calculated one from the Alexandria database"}, "ground_state": {"method": "r²SCAN", "program": "dft", "energy_above_hull_meV_per_atom": 130, "magnetic_order": "none"}, "notes_on_the_results": {"notes": ["Every transition is moved up by 0.75 eV, which without the coupling would make the least direct gap 4.08 eV, as in HSE06. The coupling narrows r²SCAN's least direct gap by 0.68 eV, to 2.65 eV, which the shift makes 3.40 eV. It narrows r²SCAN's band gap by 0.61 eV, and the same change turns the 3.97 eV in HSE06 into 3.35 eV.", "Up to 10 eV, the mean ε₂, smoothed by 0.1 eV, has a peak of 7.7 at 5.8 eV.", "Without the coupling, by the same functional and shift, absorption would reach 1 per μm at 4.08 eV, which is 0.11 eV above its band gap of 3.97 eV; the index at 589 nm would be 2.42; the Abbe number would be 16.6; a film's efficiency would be 0.0%.", "The remaining notes are on the crystal's structure and ground state.", "Without spin–orbit coupling, a wide gap in r²SCAN of an oxide of Bi is typically within about 10% of the measured edge of absorption."]}, "run_times": {"this_property": ["r²SCAN single point (10 atoms, 4×4×4 k-mesh): 6 s on 4 vCPUs (AMD EPYC).", "HSE06 single point with band energies (10 atoms, 50 k-points, bands at 8 k-points): 25 s on 16 vCPUs (AMD EPYC).", "r²SCAN+SOC single point with band energies (10 atoms, 4×4×4 k-mesh, with a search for the band edges over many further k-points): 9 s on 16 vCPUs (AMD EPYC).", "r²SCAN+SOC single point with independent-particle optics (10 atoms, 98 k-points, 6,272-point k-mesh for the optics, 172 bands): 12 min on 16 vCPUs (AMD EPYC).", "r²SCAN single point with independent-particle optics (10 atoms, 98 k-points, 6,272-point k-mesh for the optics, 86 bands): 2.1 min on 16 vCPUs (AMD EPYC).", "r²SCAN single point with independent-particle optics (10 atoms, 5×5×5 k-mesh, 86 bands, k·p interpolation between the k-points): 33 s on 4 vCPUs (AMD EPYC).", "Together these used 3.8 vCPU-hours."]}}